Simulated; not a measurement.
{"fragment": "Ti(cyclo[CCHCHCHCH])(N(CH3)2)3", "formula": "TiC11H22N3", "face": "C49-TiSi₂(021)", "about": "Part of a network of reactions for the thermal atomic layer deposition of TiSi2 on itself. The slab was cut from the crystal at rev-vdW-DF2's lattice (a = 3.537, b = 13.585, c = 3.572 Å), and is 8.6 Å thick, with its lowest 56% of atoms held and Si outermost. In rev-vdW-DF2 it had the lowest surface energy, by only 0.1%, of 34 endings of 9 low-index faces that aren't polar, each in its smallest cell, at chemical potentials midway between those of the film's equilibria with its two neighbouring solids. In rev-vdW-DF2's tests of this slab with Cl, CO and an adatom, a finer k-mesh than the energies' moved an energy of adsorption by up to 0.010 eV (0.7%), a wider cell (where the site was the same) by 0.01 eV (0.8%), and more held layers by 0.04 eV (3.3%), where the percentages are of those energies' mean size. By rev-vdW-DF2's static energies this ending would take up more Si even at the film's Si-poor limit, so a lone fragment here binds to a face that would probably be partly covered. The solid TiSi2 of a cycle's reactions is the usual form, against which this one's static energy is -0.015 eV an atom in rev-vdW-DF2. The film is taken to be this form of the crystal, though it may grow in another, or be amorphous.", "method": "Plane-wave PAW DFT. rev-vdW-DF2 made the structures and vibrations, from starts that learned potentials proposed, and r²SCAN+rVV10, optB88-vdW and RPBE are single points on those structures. optB88-vdW is close kin to rev-vdW-DF2, so their agreement shows little, and RPBE has no dispersion, so it binds large fragments too weakly. A star marks what is adsorbed. Each fragment is alone in its cell on a clean face, where a film that grows is crowded and rough. Energies are electronic, with no zero-point energy unless they say so. The slab is Ti42Si84, with its lowest 70 atoms held, in a cell of 1.90 nm² by 27.5 Å, with a dipole correction. Its k-mesh is 2×2 shifted for structures and 2×2 shifted for energies, which are extrapolated from a Gaussian smearing of 0.2 eV. Each energy had a search for lower electronic states. rev-vdW-DF2's also tested for a magnet, and the other methods have spin only where it found one. Free molecules and solids were relaxed in rev-vdW-DF2 too, in cells and meshes of their own, and each method has one cutoff for them and the slab. Atoms count as bonded within 1.22 times the sum of their covalent radii plus 0.1 Å, and hollows of different stacking aren't told apart. Wavenumbers are with the slab held still, so by the reduced mass the stretch of a bond to one of its atoms is too low, by up to about half where that atom is much the lighter.", "search": "The learned potential PET-MAD relaxed 112 starts, which were made by docking it at random sites. It then tried 96 changes to the lowest. Another learned potential relaxed 144 more starts. DFT relaxed 4 of the proposed structures.", "known_errors": ["Against 9 binding energies of H, O and small molecules on Ru, Rh and Ir, derived from measurements, the mean absolute error was 0.33 eV (29% of the mean size) in rev-vdW-DF2, 0.49 (43%) in r²SCAN+rVV10, 0.33 (29%) in optB88-vdW and 0.29 (25%) in RPBE. In rev-vdW-DF2, all of them were too strong. RPBE's error is mostly that of NH₃ and two alkanes, which it binds too weakly or not at all. In rev-vdW-DF2, 7 differences between them of over 0.2 eV (0.61 on average) were 25% off, and 100% had the right sign. So rev-vdW-DF2 missed our pass mark (0.2 eV and 25%, with differences under 50% off and 85% right in sign). Trends between faces are barely tested. No measured case had a halogen, a precursor or a large ligand, or was on Mo or a compound.", "In all 26 whole reactions that were checked against tabulated enthalpies (of metal halides, carbonyls and RuO₄), all four methods put the way from the gaseous precursor to the film too far uphill, by a mean 1.6 to 1.9 eV a molecule (47% to 57% of the mean size). Their spread doesn't show this error, and how it's shared among the steps is unknown.", "A random 75 early fragments were searched again, about three times as hard and from another seed. In rev-vdW-DF2 that found a state over 0.1 eV lower (3% of a mean formation energy) in 6 of them, by at most 0.8 eV. The larger ones among them had had about 50 to 65 starts on PET-MAD, where later ones have 112."], "first_starts_that_became_something_else_on_PET-MAD": {"Ti(cyclo[CCHCHCHCH])(N(CH3)2)2* + N(CH3)2*": 10, "Ti(cyclo[CCCHCHCH])(N(CH3)2)3* + H*": 1, "Ti(cyclo[CCH(N(CH3)2)CHCHCH])(N(CH3)2)2*": 1, "Ti(cyclo[C(N(CH3)2)CHCHCHCH])(N(CH3)2)2*": 1, "others": 1}, "formation_energy_eV": {"reaction": "Ti(solid) + 11 CH4(g) + 3 NH3(g) → Ti(cyclo[CCHCHCHCH])(N(CH3)2)3* + 15.5 H2(g)", "rev-vdW-DF2": 8.04, "r²SCAN+rVV10": 9.08, "optB88-vdW": 7.69, "RPBE": 12.79, "range": "5.10 eV, 54% of their mean size (1.39 eV without RPBE)", "signs": "agree"}, "in_rev-vdW-DF2": {"bonded": "Ti to 2 Si; N to 1 Si (×2); C to 1 Si and 1 Ti", "bonds_to_the_slab_Å": {"Ti1–Si(s)": [3.1, 3.1], "N6–Si(s)": [1.92], "N24–Si(s)": [1.92], "C29–Si(s)": [1.94], "C29–Ti(s)": [2.56]}, "own_bonds_Å": {"Ti1–N6": 2.21, "C2–N6": 1.48, "N6–C7": 1.48, "Ti1–N15": 1.97, "C11–N15": 1.46, "N15–C16": 1.47, "Ti1–N24": 2.22, "C20–N24": 1.48, "N24–C25": 1.48, "Ti1–C29": 2.6, "Ti1–C30": 2.47, "C29–C30": 1.44, "Ti1–C32": 2.35, "C30–C32": 1.4, "Ti1–C34": 2.35, "C32–C34": 1.43, "Ti1–C36": 2.47, "C29–C36": 1.44, "C34–C36": 1.4}, "bader_charge_e": -1.21, "bader_charges_e": {"Ti1": 1.76, "C2": 0.29, "N6": -1.35, "C7": 0.29, "C11": 0.34, "N15": -1.05, "C16": 0.32, "C20": 0.29, "N24": -1.35, "C25": 0.29, "C29": -0.8, "C30": -0.14, "C32": -0.15, "C34": -0.15, "C36": -0.14}, "work_function_eV": {"clean": 4.95, "with_it": 3.56}, "d_band_centre_of_the_bonded_atoms_when_clean_eV": 1.02, "moment_of_the_cell_μB": 0.38, "largest_move_of_a_slab_atom_Å": 0.18, "poses_and_their_eV_above_it_on_the_structures_mesh": [["Ti to 2 Si; N to 1 Si (×2); C to 1 Si and 1 Ti", 0.0], ["N to 1 Si; C to 1 Si", 0.05], ["Ti to 2 Si and 1 Ti; N to 1 Si (×2); C to 1 Si and 1 Ti", 0.25], ["Ti to 2 Si and 1 Ti; N to 1 Si (×2); C to 1 Ti; C to 1 Si (×2)", 0.39]], "structure_Å": "Ti1 0.00 0.00 2.53; C2 2.46 -1.89 2.66; H3 3.14 -1.19 2.17; H4 2.40 -1.66 3.74; H5 2.90 -2.90 2.55; N6 1.10 -1.86 2.07; C7 0.44 -3.11 2.50; H8 0.93 -3.98 2.02; H9 -0.62 -3.13 2.19; H10 0.52 -3.23 3.59; C11 0.11 0.15 5.66; H12 0.67 1.07 5.51; H13 0.73 -0.54 6.26; H14 -0.78 0.39 6.27; N15 -0.31 -0.50 4.41; C16 -1.05 -1.69 4.84; H17 -0.41 -2.34 5.47; H18 -1.43 -2.29 4.01; H19 -1.91 -1.40 5.47; C20 -2.79 1.37 2.66; H21 -3.88 1.32 2.55; H22 -2.45 2.29 2.16; H23 -2.55 1.42 3.74; N24 -2.16 0.16 2.07; C25 -2.99 -0.99 2.50; H26 -3.98 -0.93 2.02; H27 -3.13 -0.96 3.59; H28 -2.54 -1.94 2.20; C29 1.15 1.86 1.13; C30 2.09 1.21 2.00; H31 2.99 0.71 1.65; C32 1.71 1.39 3.34; H33 2.26 1.03 4.20; C34 0.50 2.15 3.34; H35 -0.07 2.48 4.21; C36 0.16 2.41 2.00; H37 -0.69 3.00 1.66; Si(s) 1.10 -1.67 0.16; Si(s) -1.98 0.24 0.16; Ti(s) 0.38 0.61 -0.96; Si(s) 1.76 2.84 -0.43"}, "run_times": ["a search for a fragment's poses with the learned potential PET-MAD (163 atoms): 4,558 s on 16 vCPUs (Intel Xeon).", "relaxations with a learned potential, and not DFT (163 atoms): 64 s on one shared H100.", "rev-vdW-DF2 relaxation of a slab, 5 runs (126 to 163 atoms): 64 to 1,105 s each on 16 vCPUs (AMD EPYC).", "rev-vdW-DF2 single point on a slab, with a search for lower electronic states, 4 runs (126 to 163 atoms): 142 to 430 s each on 16 vCPUs (AMD EPYC, Intel Xeon).", "r²SCAN+rVV10 single point on a slab, with a search for lower electronic states, 2 runs (126 to 163 atoms): 318 to 332 s each on 16 vCPUs (AMD EPYC, Intel Xeon).", "optB88-vdW single point on a slab, with a search for lower electronic states, 2 runs (126 to 163 atoms): 140 to 239 s each on 16 vCPUs (AMD EPYC, Intel Xeon).", "RPBE single point on a slab, with a search for lower electronic states, 2 runs (126 to 163 atoms): 38 to 651 s each on 16 vCPUs (AMD EPYC, Intel Xeon).", "rev-vdW-DF2 force constants of an adsorbate by finite differences in the DFT code, 7 runs (163 atoms): 1,867 to 3,816 s each on 16 vCPUs (AMD EPYC, Intel Xeon)."]}